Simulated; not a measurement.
{"formula": "SrAg2SnF8", "space_group": "P2/m", "property": "lattice thermal conductivity", "of": {"temperature_K": 300}, "method": {"name": "the phonons' Boltzmann equation with three-phonon, four-phonon and isotope scattering, and wave-like tunnelling between branches, on forces from r²SCAN", "program": "The DFT code, phono3py 4.13 and FourPhonon 1.3, with our own scripts for the force constants", "known_error": "In our tests near 300 K, some in PBEsol, crystals that were too anharmonic for this method or had imaginary modes came out at 0.3 to 4 times the measured value."}, "notes": ["The crystal is taken as perfectly ordered, and any mixing of its elements on one kind of site, as in a solid solution, would usually lower the conductivity, and greatly if their masses differ widely.", "An element's sites are numbered in the order in which the structure lists them.", "Wavevectors q are in the reciprocal axes of the conventional cell.", "The values leave out spin–orbit coupling.", "The remaining notes are on the crystal's structure and ground state.", "r²SCAN puts Cu's and Ag's filled d levels too high, so such a compound's gap is typically 1 to 2 eV too narrow, and can close."], "caution": "Some of these results are doubtful; see the notes after them.", "values": {"conductivity_W_per_m_K": null}, "structure": {"cell": {"a": 4.256, "b": 7.567, "c": 5.656, "beta": 96.45}, "sites": [["Ag", "2i", 0, 0.2464, 0], ["Sr", "1g", 0.5, 0, 0.5], ["Sn", "1h", 0.5, 0.5, 0.5], ["F", "2m", -0.0111, 0, 0.2589], ["F", "2n", 0.0966, 0.5, 0.2908], ["F", "4o", 0.4068, 0.2976, 0.7081]], "relaxed_in": "r²SCAN", "starting_structure": "a calculated one from the Alexandria database"}, "ground_state": {"method": "r²SCAN", "program": "dft", "energy_above_hull_meV_per_atom": 55, "magnetic_order": "none"}, "notes_on_the_results": {"notes": ["The conductivity isn't settled, since at 300 K the calculated widths of its phonons are on average 10.7% of their frequencies, and we trust this perturbation theory only up to 8%. The fitted force constants give no imaginary phonon.", "The solution itself came to 0.86 W/(m K), as a mean over directions. That and the figures below may be far off, and count as no values. In our tests, crystals that were too anharmonic mostly came out at 0.4 to 0.9 times their measured conductivities, but CuI at 4 times. The force constants were fitted to the forces in 118 randomly displaced supercells, with Born charges found by perturbation theory with r²SCAN.", "By direction, the solution came to 0.90 W/(m K) along a, 0.86 along b and 0.84 along c, and its principal values are 0.74, 0.86 and 0.97. The lowest lies 34° from the normal to a and b.", "The heat capacity is 2.43 MJ/(m³ K). In displacements as large as classical thermal motion's, the cubic forces are 21% of the harmonic ones. The strongest bonds set that figure, which says little of a loosely held atom. Over all the modes, most of which carry little heat, the phonons' widths are on average 10.7% of their frequencies. Four-phonon collisions make 27% of the scattering of those that carry the heat.", "Half of the heat is carried by phonons below 54 cm⁻¹, and nine tenths below 268, in a spectrum that reaches 583 and whose widest gap runs from 341 to 432. Half is carried by free paths of over 1.3 nm, in modes that hold 4.1% of the heat capacity. Half is carried by phonons that are faster than 1.5 km/s, and half by those that live longer than 1.1 ps. These medians follow whichever modes still carry the heat, so more scattering can raise them.", "By frequency, in steps of 50 cm⁻¹ from zero, the shares of the heat are 48, 20, 10, 7, 4, 6 and 2%, with 4% above 350. By branch, counted from the lowest at each wavevector, the first 6 carry 16, 22, 11, 4, 3 and 3%, and the other 30 together 40%.", "These are the 8 modes with the largest shares of the heat on this mesh of 693 wavevectors, each with its number of equivalent wavevectors, its frequency, speed and lifetime, and their joint share: branch 3 at q = (0, 1/7, 0), ×2, 29 cm⁻¹, 4.4 km/s, 9.0 ps, 4.0%; branch 2 at q = (1/11, 0, 0), ×2, 14 cm⁻¹, 1.9 km/s, 31 ps, 3.0%; branch 2 at q = (0, 1/7, 0), ×2, 13 cm⁻¹, 2.0 km/s, 23 ps, 2.2%; branch 2 at q = (0, 1/7, 1/9), ×4, 20 cm⁻¹, 2.0 km/s, 12 ps, 2.0%; branch 3 at q = (0, 0, 1/9), ×2, 25 cm⁻¹, 3.8 km/s, 4.5 ps, 1.6%; branch 1 at q = (0, 1/7, 1/9), ×4, 15 cm⁻¹, 1.6 km/s, 12 ps, 1.4%; branch 1 at q = (0, 1/7, 0), ×2, 10 cm⁻¹, 1.5 km/s, 23 ps, 1.3%; branch 2 at q = (0, 0, 1/9), ×2, 11 cm⁻¹, 1.6 km/s, 16 ps, 1.1%. The modes nearest Γ also stand for the longer waves that the mesh misses, so their shares, and those of the lowest frequencies, depend on the mesh. The four-phonon rates are sampled at random, so the lifetime and share of a mode that is scattered mostly that way can be far off.", "It would be 28% higher without four-phonon scattering, the same with one isotope of each element, and the same by relaxation times, which treat every collision as resisting the flow. Tunnelling between modes gives 43% of it, or 0.37 W/(m K), which is left out of the shares of the heat above. Our own correction for the longest sound waves, which phono3py's mesh samples poorly, gives 6% of the conductivity. In grains of 100 nm, whose walls scatter every phonon, it is 0.82 W/(m K), or 95% as much. That includes 0.37 W/(m K) of tunnelling, which was calculated again with the walls' scattering added to the modes' widths. Of the heat in those grains, tunnelling aside, half is carried below 61 cm⁻¹ and nine tenths below 277, and the lowest three branches carry 45%. With tunnelling, the conductivity within such a grain is 0.86 W/(m K) along a, 0.81 along b and 0.81 along c. Tunnelling isn't calculated again for the mean values without four-phonon scattering and with one isotope of each element, but is held at 0.37 W/(m K).", "By the fitted force constants, the lowest optical mode at Γ is 45 cm⁻¹, moving the atoms mostly along a, with 99% of its kinetic energy on Ag; and the lowest mode of the waves that double the cell, at q = (1/2, 0, 1/2), is 19 cm⁻¹, with 56% of its kinetic energy on Ag, 22% on Sn and 13% on F (10% on F3). Under 40 cm⁻¹ the fit can be off by tens of cm⁻¹, and can hide a weak instability. A mode can be low because its atoms are heavy, so these shares needn't show which atom is held most loosely.", "At 300 K its phonons are strongly damped. Heat then also shifts their frequencies, which is left out, and can change the value by a third or more.", "A separate calculation of its harmonic spectrum, by frozen waves, found no imaginary mode at its own wavevectors."]}, "run_times": {"this_property": ["Drawing of randomly displaced supercells: 2 s on 4 vCPUs (AMD EPYC).", "r²SCAN single point, 100 runs: from 6 s (48 atoms, 2×2×2 k-mesh) to 34 s (60 atoms, 3×3×3 k-mesh) on 16 vCPUs, summing to 20 min.", "r²SCAN single point, 22 runs (36 atoms, 12 k-points): 16 to 29 s each on 4 vCPUs, summing to 7.5 min.", "r²SCAN DFPT permittivity and Born charges with their ground state (12 atoms, 84 k-points, further k-points of its own for the field's response): 46 s on 16 vCPUs (AMD EPYC).", "phono3py and FourPhonon, phonon Boltzmann transport with three-phonon scattering and randomly sampled four-phonon processes, after a fit of force constants to given forces (12 atoms, 693 three-phonon q-points): 5.8 min on 16 vCPUs (AMD EPYC).", "Together these used 7.7 vCPU-hours."]}}